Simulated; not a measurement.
{"formula": "LiRhCu6", "space_group": "P-6m2", "property": "optical response and colour of a metal", "method": {"name": "r²SCAN", "program": "dft", "known_error": "In our tests on 21 metals, its reflectance near 633 nm missed the measured one by 4 percentage points in the median, but by 19 to 28 in copper, TiN and AuAl₂, and in an earlier test by 38 in VN."}, "notes": ["The spectrum is that of independent particles, without local fields or spin–orbit coupling. The free electrons' damping isn't calculated, but taken as 0.1 eV. The transitions between bands are smeared by 0.1 eV, and their lifetimes, which would smooth peaks and dips, are left out.", "A reflectance is a flat surface's at normal incidence, and the colour is that of its mirror reflection in daylight. They and ε are means over polarisations. The film is free-standing and has that mean ε, and the sunlight is AM1.5G. The sphere is far smaller than the wavelength, and a value for a range is a mean over photon energy.", "r²SCAN puts the filled d bands of Cu too high, so any transitions from them begin too low, in a true metal by some tenths of an eV.", "The lowest plasmon is taken as the first energy at which ε₁ rises through zero with an ε₂ under 2, or under 5 if that zero is sharp."], "values": {"unscreened_plasma_energy_of_free_electrons_eV": 4.4, "least_unscreened_plasma_energy_over_polarisations_eV": 4.3, "polarisation_of_plasmon_and_onset": "none, as they are those of the mean ε", "lowest_plasmon_eV": null, "interband_onset_eV": null, "reflectance_percent": {"450 nm": 61, "550 nm": 63, "633 nm": 63, "650 nm": 63}, "permittivity_at_633_nm": {"ε1": -7.5, "ε2": 23}, "interband_ε2": {"0.5 eV": 84, "0.75 eV": 43, "1 eV": 36, "1.25 eV": 34, "1.5 eV": 28, "2 eV": 23, "3 eV": 11, "5 eV": 5.3}, "plasmonic_quality_−ε1/ε2_at_633_nm": 0.32, "colour_CIELAB": {"L*": 83, "a*": 0, "b*": 2, "C*": 2}, "sunlight_absorbed_by_an_opaque_piece_percent": 34, "daylight_through_a_10_nm_film_percent": 22, "width_of_hyperbolic_range_eV": 0.0, "absorption_of_a_small_sphere_in_water_um2_per_um3": {"400 to 700 nm": 16, "700 to 1350 nm": 4.6}, "mean_interband_ε2_from_800_to_2500_nm": 40}, "structure": {"cell": {"a": 5.131, "c": 4.188}, "sites": [["Li", "1a", 0, 0, 0], ["Rh", "1d", "1/3", "2/3", 0.5], ["Cu", "3j", 0.5013, 0.4987, 0], ["Cu", "3k", 0.8304, 0.1696, 0.5]], "relaxed_in": "r²SCAN", "starting_structure": "a calculated one from the Alexandria database"}, "ground_state": {"method": "r²SCAN", "program": "dft", "energy_above_hull_meV_per_atom": 20, "magnetic_order": "none"}, "notes_on_the_results": {"notes": ["The free electrons' plasma energy is 4.40 eV (4.3 across c and 4.6 along c). The mean ε₁ first rises through zero at 8.50 eV, but with an ε₂ of 2.3 that is too damped to count as a plasmon. With such a loss a zero counts only if its width is under a fifth of its energy, and this one's width is more than that energy. The mean ε has no plasmon up to 24 eV.", "The mean ε₂ of the transitions between bands is already over 1 at 0.3 eV, the lowest energy that is looked at, so no onset is given.", "At 633 nm, depending on the polarisation, it reflects 64% across c and 61% along c, a contrast of 3 points.", "The absorption of a small sphere of it in water has no strong, clear peak between 0.5 and 5 eV, but rises to 89 μm² per μm³ by 5 eV. The sphere's plasmon needs ε₁ near −3.5 and a small ε₂."]}, "run_times": {"this_property": ["r²SCAN single point with independent-particle optics (8 atoms, 891 k-points, 106 bands, k·p interpolation between the k-points): 1.7 min on 4 vCPUs (Intel Xeon)."]}}